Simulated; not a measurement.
{"formula": "RbNaTiO3", "space_group": "C2/c", "property": "phonon spectrum", "method": {"name": "harmonic phonons by finite displacements in r²SCAN", "program": "The DFT code for the forces and phonopy 4.13 for the interpolation, with our own scripts for the force constants and sums", "known_error": "In our tests of r²SCAN on insulators without moments, the highest optical frequency at Γ, without any longitudinal shift, was typically 1.3% from the measured one (91 crystals) and the entropy at 298 K 1.2% (62), with nine in ten within about 6 and 4%, but one soft polar mode was 30% too low."}, "notes": ["The force constants are from frozen waves at 6 distinct wavevectors, on a superlattice that is at least 11 Å across.", "The LO–TO splitting is from Born charges and ε∞ found by perturbation theory with r²SCAN.", "The optical frequencies at Γ are without the shift of the longitudinal modes.", "The sums over the modes are given whether or not the crystal survives to each temperature, and leave out anharmonicity and thermal expansion.", "An instability between the calculated wavevectors could be missed, as could a weak one to a uniform strain.", "The Debye temperature is that of a Debye spectrum with the same mean frequency, and can lie far from the usual one, which rests on the sound waves.", "A negative frequency is an imaginary one.", "Wavevectors q are in the reciprocal axes of the conventional cell. After ≡ comes the shortest equivalent one.", "The remaining notes are on the crystal's structure and ground state.", "In a wide-gap oxide of Ti, V, Nb, Ta, Mo or W, the gap in r²SCAN is typically 0 to 15% below the measured edge of absorption, by our tests."], "caution": "Some of these results are doubtful; see the notes after them.", "values": {"has_imaginary_modes": false, "highest_frequency_cm-1": 863, "optical_frequencies_at_gamma_cm-1": [36, 74, 98, 98, 99, 110, 138, 168, 171, 209, 214, 222, 231, 231, 234, 241, 265, 280, 291, 333, 338, 355, 402, 407, 425, 445, 508, 571, 607, 640, 666, 777, 813], "highest_longitudinal_frequency_at_gamma_cm-1": 863, "frequencies_at_zone_boundary_cm-1": {"q = (0, 0, 1/2)": [25, 25, 67, 67, 104, 104, 114, 114, 128, 128, 202, 202, 209, 209, 234, 234, 251, 251, 272, 272, 300, 300, 316, 316, 413, 413, 440, 440, 502, 502, 621, 621, 668, 668, 790, 790], "q = (1/2, 1/2, 0)": [54, 67, 67, 71, 88, 91, 96, 127, 129, 130, 161, 187, 200, 224, 227, 229, 238, 239, 248, 264, 278, 294, 333, 354, 364, 404, 406, 440, 457, 512, 582, 632, 638, 672, 800, 818], "q = (1, 0, 0) ≡ (0, 1, 0)": [56, 58, 70, 71, 78, 81, 90, 102, 140, 143, 167, 178, 206, 213, 219, 221, 226, 230, 233, 264, 291, 297, 327, 338, 359, 401, 403, 422, 442, 508, 573, 606, 651, 682, 825, 849], "q = (1/2, 1/2, 1/2)": [66, 68, 80, 84, 102, 104, 112, 116, 147, 152, 173, 178, 219, 220, 229, 230, 255, 256, 276, 280, 307, 311, 314, 322, 411, 412, 445, 445, 551, 556, 585, 586, 625, 626, 797, 798], "q = (1, 0, 1/2) ≡ (0, 1, 1/2)": [70, 70, 73, 73, 103, 103, 129, 129, 138, 138, 191, 191, 210, 210, 228, 228, 241, 241, 279, 279, 298, 298, 311, 311, 409, 409, 441, 441, 502, 502, 616, 616, 631, 631, 814, 814]}, "dispersion_cm-1": {"(ζ, 0, 0)": {"ζ = 0": [0, 0, 0, 36, 74, 98, 98, 106, 115, 138, 168, 171, 209, 214, 222, 231, 231, 234, 260, 265, 291, 308, 333, 338, 356, 402, 407, 425, 445, 508, 607, 640, 666, 668, 777, 813], "ζ = 1/2*": [35, 59, 78, 85, 89, 91, 105, 114, 130, 136, 154, 187, 206, 218, 229, 231, 235, 238, 250, 264, 281, 299, 333, 354, 355, 405, 406, 439, 457, 512, 582, 622, 664, 666, 790, 819], "ζ = 1": [56, 58, 70, 71, 78, 81, 90, 102, 140, 143, 167, 178, 206, 213, 219, 221, 226, 230, 233, 264, 291, 297, 327, 338, 359, 401, 403, 422, 442, 508, 573, 606, 651, 682, 825, 849]}, "(0, ζ, 0)": {"ζ = 0": [0, 0, 0, 36, 74, 98, 99, 110, 122, 138, 168, 171, 209, 214, 222, 231, 234, 241, 257, 265, 280, 291, 333, 338, 355, 402, 409, 428, 445, 508, 571, 607, 640, 682, 813, 863], "ζ = 1/2*": [33, 42, 62, 67, 75, 79, 98, 105, 120, 141, 168, 175, 207, 211, 221, 229, 230, 237, 239, 265, 285, 301, 334, 336, 357, 402, 405, 424, 443, 508, 572, 607, 646, 681, 819, 856], "ζ = 1": [56, 58, 70, 71, 78, 81, 90, 102, 140, 143, 167, 178, 206, 213, 219, 221, 226, 230, 233, 264, 291, 297, 327, 338, 359, 401, 403, 422, 442, 508, 573, 606, 651, 682, 825, 849]}, "(0, 0, ζ)": {"ζ = 0": [0, 0, 0, 36, 74, 98, 98, 99, 111, 138, 168, 175, 209, 214, 226, 231, 231, 234, 243, 265, 281, 291, 338, 338, 402, 407, 425, 445, 508, 564, 607, 640, 666, 669, 777, 813], "ζ = 1/4*": [-4, 32, 45, 69, 87, 91, 104, 109, 138, 150, 160, 189, 214, 219, 222, 236, 236, 239, 249, 271, 280, 289, 325, 369, 382, 416, 435, 440, 496, 544, 610, 634, 668, 669, 780, 806], "ζ = 1/2": [25, 25, 67, 67, 104, 104, 114, 114, 128, 128, 202, 202, 209, 209, 234, 234, 251, 251, 272, 272, 300, 300, 316, 316, 413, 413, 440, 440, 502, 502, 621, 621, 668, 668, 790, 790]}}, "density_of_states": {"bin_width_cm-1": 50, "percent_of_modes": [1, 15, 11, 6, 16, 10, 5, 4, 8, 2, 3, 3, 6, 3, 0, 2, 4, 0]}, "mean_frequency_cm-1": 312, "mean_frequency_by_element_cm-1": {"Rb": 87, "Na": 220, "Ti": 354, "O": 404}, "debye_temperature_of_the_mean_frequency_K": 599, "widest_gap_cm-1": 95, "branch_groups": [{"branches": 34, "range_cm-1": [0, 682], "kinetic_energy_percent": {"O": 49, "Na": 18, "Rb": 18, "Ti": 16}}, {"branches": 2, "range_cm-1": [777, 863], "kinetic_energy_percent": {"O": 75, "Ti": 25}}], "zero_point_energy_meV_per_atom": 58.1, "vibrational_free_energy_meV_per_atom": {"50 K": 58, "100 K": 55, "200 K": 43, "298 K": 22, "600 K": -79, "1000 K": -269}, "vibrational_entropy_J_per_K_mol_atoms": {"50 K": 2.4, "100 K": 7.3, "200 K": 16.5, "298 K": 23.9, "600 K": 39.3, "1000 K": 51.5}, "isochoric_heat_capacity_J_per_K_mol_atoms": {"50 K": 4.5, "100 K": 10.0, "200 K": 16.7, "298 K": 20.0, "600 K": 23.4, "1000 K": 24.4}, "isochoric_specific_heat_at_298_K_J_per_g_K": 0.589, "mean_on_site_force_constant_N_per_m": {"Rb": 45, "Na": 70, "Ti": 482, "O": 194}, "rms_displacement_along_one_axis_at_298_K_Å": null, "rms_displacement_along_one_axis_at_0_K_Å": null, "rms_displacement_by_axis_at_298_K_Å": null}, "structure": {"cell": {"a": 5.879, "b": 10.965, "c": 5.54, "beta": 92.3}, "sites": [["Rb", "4e", 0, 0.2326, 0.25], ["Na", "4e", 0, 0.9244, 0.25], ["Ti", "4e", 0, 0.5517, 0.25], ["O", "4e", 0, 0.7118, 0.25], ["O", "8f", 0.2146, 0.4924, 0.4985]], "relaxed_in": "r²SCAN", "starting_structure": "a calculated one from the Materials Project"}, "ground_state": {"method": "r²SCAN", "program": "dft", "energy_above_hull_meV_per_atom": 0, "magnetic_order": "none"}, "notes_on_the_results": {"notes": ["No mode is imaginary at the wavevectors that were calculated. Between them the interpolation dips to 7i cm⁻¹ in a few modes, which is probably its own error. Calculated directly at q = (0, 0, 1/5), where it gave 6i, the lowest mode is 10 cm⁻¹.", "The zone's boundary is listed only where a wave doubles the cell. The softest mode there has 54% of its kinetic energy on Rb, 27% on O and 13% on Ti, and moves the atoms mostly along a. O moves furthest.", "The displacements are unsettled and may be far off, and the sums at 50 to 200 K are less sure than the rest, since they rest on the longest waves, which the interpolation makes too soft.", "The dispersion's lines are in the reciprocal axes of the conventional cell, and run from Γ up to the wave that doubles the primitive cell. A point with * is interpolated, which is least sure for the lowest branches, and can make a real mode imaginary. At ζ = 0 the longitudinal modes have their shift for that direction. Here the interpolation may well make the lowest modes too soft."]}, "run_times": {"this_property": ["r²SCAN single point, 89 runs: from 9 s (12 atoms, 75 k-points) to 63 s (24 atoms, 32 k-points) on 4 vCPUs, summing to 48 min.", "r²SCAN single point, 9 runs (60 atoms, 15 k-points): 26 to 33 s each on 16 vCPUs (AMD EPYC), summing to 4.4 min.", "r²SCAN DFPT permittivity and Born charges with their ground state (12 atoms, 60 k-points, further k-points of its own for the field's response): 8 s on 16 vCPUs (AMD EPYC).", "phonopy, phonon spectrum and thermal properties from given force constants (12 atoms): 7 s on 4 vCPUs (AMD EPYC).", "phonopy, phonon density of states from given force constants (12 atoms): 4 s on 4 vCPUs (AMD EPYC).", "phonopy, phonon dispersion from given force constants (12 atoms): 2 s on 4 vCPUs (AMD EPYC).", "Together these used 4.4 vCPU-hours."]}}